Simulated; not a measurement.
{"formula": "Hf2TiNbN", "space_group": "P4/mmm", "property": "orbital make-up of the electronic states", "method": {"name": "r²SCAN, with Löwdin's projections of the states", "program": "our DFT code", "known_error": "In our tests on 61 crystals, our DFT code and VASP agreed within 0.05 eV on a centre and 1 point on a share nine times in ten, but another choice of orbitals often changes a share by 10 to 60% of itself, and typically moves a centre by 0.1 eV, or by 0.3 for an early metal's d and 0.7 for a metal's p."}, "notes": ["Our DFT code projects the states on free atoms' orbitals, made orthogonal by Löwdin's method, and our own script averages over energy, so counts and shares are approximate.", "A shell's centre is the mean energy of the middle 80% of its filled states, over all its element's atoms, and its marks are the means around their 10% and 90% points. Its count includes its share of the bonds, so a formally empty shell has one too.", "What a shell has below the lowest energy that is counted, as in the 2s bands of N, O and F, is left out, so its count can be short.", "Energies are from the Fermi level, and states are counted down to −12 eV. A shell may have gaps between its marks, so its centre is a mean and needn't be a level. Weight in a distant band can pull a mark far out, and the centre too.", "Densities of states are of both spins, and are converged to about 5%, except beside narrow peaks and in dips. Those at the Fermi level are averaged over about 0.1 eV, so beside a steep edge they take in its tail.", "The rest of the states lies in shells that aren't named, such as most elements' outer s, or in no orbital, as between the atoms. Most metals' empty p shells aren't projected on, so their neighbours' counts and shares take in part of that weight.", "These states are calculated without spin–orbit coupling, which would split Hf 5d."], "structure": {"cell": {"a": 4.493, "c": 4.088}, "sites": [["Hf", "2e", 0, 0.5, 0.5], ["Ti", "1a", 0, 0, 0], ["Nb", "1c", 0.5, 0.5, 0], ["N", "1b", 0, 0, 0.5]], "relaxed_in": "r²SCAN", "starting_structure": "a calculated one from the Alexandria database"}, "values": {"filled_shells": {"Hf 5d": {"electrons_per_atom": 2.9, "centre_eV": -2.0, "lower_mark_eV": -5.2, "upper_mark_eV": -0.5}, "Ti 3d": {"electrons_per_atom": 2.6, "centre_eV": -1.87, "lower_mark_eV": -5.3, "upper_mark_eV": -0.4}, "Nb 4d": {"electrons_per_atom": 4.3, "centre_eV": -1.33, "lower_mark_eV": -2.7, "upper_mark_eV": -0.4}, "N 2p": {"electrons_per_atom": 4.1, "centre_eV": -5.09, "lower_mark_eV": -6.4, "upper_mark_eV": -3.1}}, "states_at_the_fermi_level_per_eV_per_atom": 0.57, "mean_states_per_eV_per_atom_in_ranges_from_the_fermi_level": {"−1.5 to 0 eV": 0.94, "−0.3 to 0 eV": 0.6, "0 to 0.3 eV": 0.58, "0 to 1.5 eV": 0.72}, "shares_at_the_fermi_level_percent": {"Hf 5d": 33, "Nb 4d": 29, "Ti 3d": 21, "N 2p": 1, "the rest": 16}, "states_at_the_fermi_level_per_eV_per_atom_of_its_element": {"Hf 5d": 0.48, "Ti 3d": 0.6, "Nb 4d": 0.82, "N 2p": 0.022}}, "ground_state": {"method": "r²SCAN", "program": "our DFT code", "energy_above_hull_meV_per_atom": 79, "magnetic_order": "none"}, "notes_on_the_results": {"notes": ["Within 1.5 eV of the Fermi level the density of states, per eV and atom and averaged over about 0.1 eV, is highest (1.17) at the upper end of that range. Within 1.5 eV of the Fermi level it is lowest (0.52) at +1.00 eV."]}, "run_times": {"this_property": ["Our DFT code, r²SCAN single point with density of states (5 atoms, 576 k-points, 3,600-point k-mesh for the density of states): 28 s on 4 vCPUs (AMD EPYC)."]}}